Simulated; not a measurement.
{"material": "amorphous SiO₂/largely crystalline HfO₂ with an oxide layer of 75% Sc and 25% C", "family": "dipole layers between amorphous silica and largely crystalline hafnia", "design": {"dopant": "Sc", "codopant": "C", "share": 25}, "added_cations_1e14_per_cm2": {"C": 1.81, "Sc": 5.44}, "method": "Learned potentials made this structure. NEP89 quenched the two films, and PET-MAD relaxed them, and then, with every mass set to 25 u, melted the middle of the stack at 5000 K, held it at 3200 K for 4.5 ps, cooled it to 1400 K in 9 ps and then to 100 K, and relaxed it. r²SCAN in our DFT code at 500 eV (PAW, Γ point, dipole correction) then relaxed it for up to 12 steps, towards 0.12 eV/Å. Atoms tagged 0 stayed where the potentials put them, and those tagged 2 moved as one body. The undoped stacks' and crystalline oxides' values were calculated beforehand in our DFT code, with the same PAW files. A threshold shift is the vacuum step of a blank, which is the same stack with a layer of HfO₂, less this stack's. In trials with C alone, no chain of bonds joined the silica to the hafnia in 12 of 16 cells. The shift of such a cell is that of two separate faces with the oxide between them, and not of a bonded gate stack. About half of the carbon was free CO₂.", "check_against_measurements": {"summary": "This method missed its check against measured shifts twice. At first, against the stack with no layer, only three of La, Al, Y, Mg and Sc had the right sign, where four were asked. The blank was brought in after that, and Ti, Ta, Sr and three lanthanides were tried, the last with Y standing in for them in the melt. Differences between layers were then 0.32 V off (root mean square), where 0.25 was allowed and predicting no change gives 0.44. Against the blank, ten of the 11 shifts were too negative, and two of the three measured as positive weren't reproduced. The most negative shift was about twice the largest reported for it, and for the four new elements with negative measured shifts, differences were no better than predicting none. So the check supports a large change's direction, and not its size. Most measured doses are unknown, and two values are inferred from abstracts. The other elements, and the gap, thickness and energy, are unchecked.", "properties": {"threshold shift": {"bar": "missed, with differences between layers 0.32 V off, where 0.25 was allowed and predicting no change gives 0.44, and two of three measured positive shifts not reproduced", "least_change_taken_as_resolved": "0.75 V"}}}, "limits": "There is no silicon channel, gate metal or fixed charge, and the layer was put at the interface by hand. The potentials have no explicit long-range electrostatics. PET-MAD's energies favour large dipoles more than r²SCAN's do, so it probably exaggerates differences between layers. The slab's free faces can set its gap. The melt's height is fixed by an assumed volume for each oxide, which the added thickness mostly repeats.", "zero_of_the_shifts": "The blank only adds HfO₂ to HfO₂, which should shift nothing, yet its vacuum step lies 0.26 ± 0.05 V from that of the stack with no layer, for an unknown cause. So the zero of these shifts is unsure by about that much, and those from the blank were mostly more negative than the measured ones. This layer's mean shift is negative from the blank and positive from the stack with no layer, so the calculation doesn't show which way it moves a threshold.", "cells": 128, "threshold_shift_V": {"mean": -0.112, "standard_error": 0.085}, "added_thickness_angstrom": {"mean": 2.529, "standard_error": 0.025}, "slab_gap_r2SCAN_plus_HSE06_opening_eV": {"mean": 4.902, "standard_error": 0.06}, "energy_per_cation_from_crystalline_oxide_eV": {"mean": 0.174, "standard_error": 0.031}, "single_cells_shifts_V": [-0.25, 1.16, -0.12, -2.79, -1.02, 0.95, 0.5, -0.28, -0.82, -1.16, -0.97, -0.85, -0.93, 0.21, -0.62, -0.47, 0.89, -1.31, 0.78, 1.29, -0.79, -0.06, 1.6, 0.66, 0.6, 0.32, -0.47, -0.65, 0.25, -0.63, -0.02, -1.01, -0.85, 0.42, 0.78, -1.57, 0.22, -0.06, -0.16, -1.2, -0.06, -1.49, 0.35, -0.95, 0.3, -1.05, -1.25, -0.09, 0.53, -0.4, 0.57, 0.54, 0.21, 0.59, -0.13, 1.04, -0.3, -0.04, 0.46, -1.22, 0.43, 1.01, 1.22, -1.06, -0.4, 0.91, 0.86, 0.41, -1.13, 0.24, 2.25, 1.27, -0.31, -1.03, -0.4, -0.99, 0.59, 0.58, -1.31, -0.03, -0.08, 0.78, -0.49, 0.32, -0.32, 0.72, -1.57, 0.68, 1.45, -2.47, 0.82, -0.56, 0.95, -0.92, -0.45, 0.51, -1.05, -0.2, 0.81, -3.25, -0.6, -1.0, 0.98, -0.6, 0.25, -0.89, -1.47, 0.92, -0.18, -0.37, -0.4, -1.23, 1.29, 0.67, 0.77, -2.29, -0.28, -0.5, 1.05, -1.81, 1.17, 0.46, 1.72, 1.35, -1.06, -0.29, 0.19, -0.19], "report": "Means over 128 cells, each ± its standard error. Learned potentials melted, quenched and relaxed them, and r²SCAN relaxed their middles further.\nThreshold shift from the blank: −0.11 ± 0.08 V. Single cells scatter by 0.96 V, with quartiles of −0.85, −0.10 and +0.59 V.\nThat is a dipole of −0.04 ± 0.03 D for each added cation, counted positive where the hafnia's side is positive.\nFrom the stack with no layer, the shift would be +0.15 ± 0.09 V. The check against measurements didn't settle which zero is better.\nFormal ionic charges on the same atoms, with no electronic screening, would give +0.25 ± 0.37 V from the blank.\nIn 4 of the cells, HSE06 at fixed atoms moves the shift by −0.02 ± 0.04 V. That isn't included.\nNo measured shift was compared for C.\nMeasured with Sc alone, in other stacks: −0.05 V for a whole film of its oxide, with fixed charge taken out (Adachi et al., ECS Transactions 11(4), 157, 2007).\nC: effective coordination number 2.7, with C–O bonds of 1.25 Å. Of its oxygens, 8% also bind Si and 34% Hf. Its depths have a standard deviation of 1.6 Å.\nSc: effective coordination number 4.7, with Sc–O bonds of 2.06 Å. Of its oxygens, 34% also bind Si and 61% Hf. Its depths have a standard deviation of 2.0 Å.\nAgainst the stack with no layer, Si–O–Si bridges change by −1.1 ± 0.2 a cell, and oxygens on just one Si by +2.3 ± 0.4. Against the blank, whose HfO₂ itself opens about two bridges, they change by +0.9 ± 0.2 and −1.8 ± 0.4.\nCells with an O–O bond: 1.\nThickness added to the stack with no layer: +2.53 ± 0.02 Å. The melt was held 2.57 Å taller, by an assumed 35.4 Å³ for each added cation with its oxygen, so this thickness mostly repeats an input.\nGap of the whole slab: 4.90 ± 0.06 eV, against 5.09 in the blank. It is r²SCAN's mean of 3.87 eV, plus the 1.04 eV that HSE06 adds in 4 of the cells.\nIn r²SCAN the highest filled state lies 95% on O, with 28% in the two unmelted outer layers. In r²SCAN the lowest empty state lies 39% on Hf, 37% on O, 20% on Sc, with 50% in the two unmelted outer layers. A state's shares are as our DFT code divides it among the atoms, and another division would give other shares.\nEnergy to take in a cation from CO₂ (space group 205, relaxed in r²SCAN in VASP) and Sc₂O₃ (space group 206, relaxed in r²SCAN in VASP): +0.17 ± 0.03 eV. It includes what the fast quench leaves in the glass.\nIn trials with C alone, no chain of bonds joined the silica to the hafnia in 12 of 16 cells. The shift of such a cell is that of two separate faces with the oxide between them, and not of a bonded gate stack. About half of the carbon was free CO₂.\nr²SCAN's root mean square force on the melted atoms was 0.20 eV/Å before it relaxed them. The largest force left in a cell has a median of 0.11 eV/Å, and is at most 2.04.", "run_times": ["melt and quench of 2 cells with the learned potential PET-MAD, 64 runs (165 atoms): 2,082 to 5,912 s each on 4 vCPUs (AMD EPYC, Intel Xeon).", "r²SCAN relaxation in our DFT code, 128 runs (165 atoms): 123 to 1,053 s each on 16 vCPUs (AMD EPYC, Intel Xeon).", "HSE06 single point in our DFT code, 4 runs (165 atoms): 531 to 640 s each on 16 vCPUs (AMD EPYC, Intel Xeon)."]}